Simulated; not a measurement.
{"formula": "Sc3P2", "space_group": "Pnma", "property": "magnetic ground state among collinear orders", "method": {"name": "r²SCAN", "program": "dft", "known_error": "On metals with no moment on V to Ni or in an f shell in our tests, it told rightly whether a magnet has a net moment or is an antiferromagnet in 4 of 7, gave moments to 7 of 18 that have no magnetic order, and made weak magnets' moments several times too large. Its competing phases and elements may have used one too. Put on one zero, their energies agreed within 0.13 meV per atom in nine of ten, but about one magnetic run in fifty ended in another state."}, "notes": ["The moments are spins alone, and a site's is that within a sphere whose radius is about 0.4 of its atom's shortest bond.", "A label such as Sc1 counts that element's sites, in the structure's order."], "caution": "Some of these results are doubtful; see the notes after them.", "structure": {"cell": {"a": 10.166, "b": 3.724, "c": 10.05}, "sites": [["Sc", "4c", 0.0463, 0.25, 0.133], ["Sc", "4c", 0.2241, 0.25, 0.8006], ["Sc", "4c", 0.3743, 0.25, 0.0622], ["P", "4c", 0.3137, 0.25, 0.4979], ["P", "4c", 0.4886, 0.25, 0.8204]], "relaxed_in": "r²SCAN", "starting_structure": "a calculated one from the Materials Project"}, "values": {"magnetic_order": "ferromagnetic", "kind_of_order_is_decided_in_this_method": false, "net_moment_μB_per_formula_unit": 0.86, "magnetisation_T": 0.11, "site_moments_μB": {"Sc1": 0.14, "Sc2": 0.18, "Sc3": 0.13}, "spin_polarisation_at_fermi_level_percent": -14, "list_of_orders": [{"order": "parallel spins", "energy_meV_per_magnetic_atom": 0}, {"order": "spins opposed in all of the Sc2–Sc2 pairs at 3.72 Å", "energy_meV_per_magnetic_atom": 2.3}, {"order": "no moments", "energy_meV_per_magnetic_atom": 6.3}]}, "ground_state": {"method": "r²SCAN", "program": "dft", "energy_above_hull_meV_per_atom": 19}, "notes_on_the_results": {"notes": ["By their coarse meshes of k-points, the list's energies can be several meV off.", "The polarisation is averaged over about 0.1 eV, and is negative since it favours the minority spin.", "The crystal lies 19 meV per atom above another structure of this formula, one from the Materials Project in space group Pnma too but with its atoms arranged differently.", "The magnetic order is undecided, since the lowest states are too close to rank with confidence. One of them has opposed spins and no net moment, and the values are for another. DFT often gives a metal weak moments that the real one lacks, so this one's may not be real.", "This is the lowest state found from 53 collinear starts. The list's distances and energies, per Sc, are from rougher runs with fewer k-points, on the structure relaxed from parallel spins. With the two compared states relaxed and with the full k-points, the best other state lies 1.7 meV per Sc higher."]}}